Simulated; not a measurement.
{"formula": "Sn0.743Sr0.257Te", "space_group": "Fm-3m", "property": "random alloy", "of": {"alloy": "Sn1-xSrxTe", "x": 0.257}, "method": {"name": "r²SCAN+rVV10 on a special quasirandom cell of 70 atoms, at 0 K and without the entropy of mixing; the gap is HSE06's without spin–orbit coupling, self-consistent on one k-point, plus what a dense mesh adds in the end members, and with degenerate band edges averaged", "program": "The DFT code, and icet 4.0 for the arrangement", "known_error": "In our tests on 150 semiconductors to which it gave 1 to 4 eV, HSE06 missed the measured gap by 0.3 eV on average, and was up to about 1 eV too narrow in ionic ones."}, "notes": ["A point with no name holds a band edge of an end member, and in the alloy may lie on a valley's slope.", "That figure is of the gap at L, which is 0.17 eV in SnTe and 5.76 in SrTe.", "The distances are means over each shared site's 6 nearest atoms.", "Our list of phases has no other structure of this formula, so none was compared.", "Coordinates of k are in the reciprocal axes of the conventional cell."], "structure": {"cell": {"a": 6.439}, "sites": [[{"Sn": 0.743, "Sr": 0.257}, "4a", 0, 0, 0], ["Te", "4b", 0.5, 0.5, 0.5]], "relaxed_in": "r²SCAN+rVV10", "starting_structure": "one between the relaxed SnTe and SrTe, both begun in the structure of SnTe, which is a measured one from the Crystallography Open Database"}, "values": {"band_gap_eV": 1.14, "band_gap_with_spin_orbit_eV": 1.04, "gap_type": "direct", "valence_top_at": "L", "conduction_bottom_at": "L", "gaps_to_the_conduction_edge_at_other_points_eV": {"near k = (0.37, 0.37, 0.1)": 1.62}, "bowing_at_this_x_eV": null, "end_members_gaps_in_this_structure_eV": {"SnTe": 0.17, "SrTe": 2.44}, "mixing_energy_meV_per_atom": 32.8, "interaction_parameter_eV_per_shared_site": 0.343, "formation_energy_eV_per_atom": -0.702, "density_g_per_cm3": 5.93, "volume_Å3_per_atom": 33.37, "volume_above_vegards_law_percent": 1.1, "mean_nearest_neighbour_distances_Å": {"Sn–Te": 3.2, "Sr–Te": 3.28}}, "ground_state": {"method": "r²SCAN+rVV10", "program": "dft", "energy_above_hull_meV_per_atom": 33}, "notes_on_the_results": {"notes": ["The gap with spin–orbit coupling is HSE06's, less the 0.10 eV that the coupling takes from r²SCAN+rVV10's gap in this cell.", "The bowing has no value, since SnTe's gap is so narrow that its bands may be inverted. Taken as they stand, the gaps would give 2.45 eV.", "The structure is the supercell's average, in SnTe's symmetry, and the atoms lie up to 0.15 Å from its sites. A learned potential took the relaxation's first steps, and DFT finished it.", "The formation energy is relative to fcc Sr (ferromagnetic in r²SCAN+rVV10, unlike the real metal; the moments lower it by about 8 meV per atom), grey Sn and trigonal Te."]}, "run_times": {"this_property": ["r²SCAN+rVV10 single point, 6 runs (2 atoms): from 3 s (9×9×9 k-mesh) to 8 s (280 k-points) on 4 vCPUs, summing to 29 s.", "r²SCAN+rVV10 relaxation, 5 runs (2 atoms): from 4 s (5×5×5 k-mesh, 4 steps) to 8 s (7×7×7 k-mesh, 4 steps) on 4 vCPUs, summing to 29 s.", "r²SCAN+rVV10 relaxation (70 atoms, 2×2×2 k-mesh, 6 steps): 21 min on 16 vCPUs (AMD EPYC).", "r²SCAN+rVV10 single point with band energies, 8 runs (2 atoms): from 2 s (7×7×7 k-mesh, bands at 11 k-points) to 21 s (7×7×7 k-mesh, bands at 377 k-points) on 4 vCPUs, summing to 49 s.", "r²SCAN+rVV10 single point with band energies (70 atoms, 1 k-point, bands at 16 k-points): 9.9 min on 16 vCPUs (AMD EPYC).", "r²SCAN+rVV10 single point with density of states (2 atoms, 13×13×13 k-mesh): 4 s on 4 vCPUs (Intel Xeon).", "r²SCAN+rVV10+SOC single point with density of states (2 atoms, 13×13×13 k-mesh): 10 s on 16 vCPUs (Intel Xeon).", "r²SCAN+rVV10+SOC single point with band energies, 3 runs (2 atoms): from 12 s (35 k-points, bands at 4 k-points) to 14 s (13×13×13 k-mesh, bands at 9 k-points) on 4 vCPUs, summing to 38 s.", "r²SCAN+rVV10+SOC single point with band energies, 2 runs: 34 s (2 atoms, 13×13×13 k-mesh, with a search for the band edges over many further k-points) and 33 min (70 atoms, 1 k-point, bands at 1 k-point) on 16 vCPUs.", "The learned potential PET-MAD, first guess at the structure, which DFT may not use (2 atoms): 9 s on 4 vCPUs (Intel Xeon).", "The learned potential PET-MAD, relaxations of the shaken end members, with the choice of their supercell (70 atoms): 29 s on 4 vCPUs (AMD EPYC).", "HSE06 single point with band energies, 4 runs (2 atoms, bands at 4 k-points): from 12 s (5×5×5 k-mesh) to 22 s (35 k-points) on 16 vCPUs, summing to 66 s.", "icet and the learned potential PET-MAD, search for a special quasirandom structure, and its relaxation to start DFT from (70 atoms): 29 s on 4 vCPUs (AMD EPYC).", "HSE06 single point with unfolded bands (70 atoms, 1 k-point, bands at 2 k-points): 16 min on 32 vCPUs (AMD EPYC).", "Together these used 26 vCPU-hours.", "Of these, the runs added for a random alloy's supercell (methods run: r²SCAN+rVV10, a learned potential, HSE06, r²SCAN+rVV10+SOC) used 26 vCPU-hours.", "A calculation may also rest on runs that weren't added for it.", "Its runs, timed or not, include those on its pure end members."]}}